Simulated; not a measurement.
{"subject": "Diffusion of one Pt adatom on Al(110)", "series": ["Adatoms on Al(110), in which the adatom changes", "Pt adatoms on metals' fcc (110) faces, in which the substrate's metal changes"], "substrate": "The cell has Al₈₄ and one adatom, in 11.28 × 11.97 Å at 90°, and is 24.0 Å high. It was cut from the fcc crystal (a = 3.990 Å in r²SCAN+rVV10), with close-packed rows along x, and its lowest 36 atoms are held. The clean slab was relaxed in each semilocal method, also from one random shake, which found nothing lower by over 0.02 eV. No other reconstruction was tried, whatever the real face does.", "method": {"r²SCAN+rVV10": "Plane-wave PAW in the DFT code, with a cutoff of 570 eV (the middle of a smooth one), 3 × 3 k-points centred on Γ, Gaussian smearing of 0.15 eV extrapolated to zero, and a dipole correction. Sites and saddles were run without spin, unless a test of each found a lower magnetic state. Each site and saddle is converged to 0.03 eV/Å on DFT's own forces, and each saddle's DFT curvature along its path is negative or nearly zero, unless a doubt says otherwise. Forces had an SCF tolerance of 1e-6 eV an atom, which is looser than the default. Each energy had the default, and the program's search for lower electronic states.", "PBEsol": "Converged in the same way at its own lattice constant (+0.6%), with a cutoff of 420 eV. Its points began at r²SCAN+rVV10's, and it had no search of its own for other sites or paths.", "RPBE": "Converged in the same way at its own lattice constant (+1.9%), with a cutoff of 420 eV. Its points began at r²SCAN+rVV10's, and it had no search of its own for other sites or paths.", "search": "The learned potential PET-MAD-S v1.6.0, corrected to this case's 27 r²SCAN+rVV10 points, proposed the structures. From 7 unlike places it found 2 sites and traced 2 paths between sites, and 2 exchanges with one surface atom, of which DFT followed the lowest if it came within about 0.6 eV of the hops. Every energy here is DFT's, but which sites a saddle joins, and the stability of each point in other directions, rest on that corrected potential.", "left_out": "The energies have no zero-point or thermal part, and no spin–orbit coupling. The cell is neutral, and the surface has no defects but those named."}, "known_errors": ["Against 87 measured barriers on flat faces, mostly of metals, r²SCAN+rVV10's median error is 26% (0.08 eV), more often too high than too low, which misses our mark of 20%. Between cases that share an adatom or a substrate and differ by over 0.1 eV, it has the right order in 169 of 186 pairs, with a mean error of 47% of the mean difference. The measurements have errors too, and those of different laboratories sometimes differ severalfold. On the 67 that all three have, the median errors are 25% in r²SCAN+rVV10, 26% in PBEsol and 19% in RPBE.", "Against 26 measured adsorption energies of metal atoms, nearly all on metals, r²SCAN+rVV10's median error is 26% (0.53 eV; always guessing the measured median gives 15%), and it binds too strongly in 21. That misses our mark of 10%.", "A harder search from other starts, begun on another potential, was made for 24 random cases of this sort. It changed none of 31 barriers by over 0.03 eV, and 2 more had a value in only one of the searches. Rearranged structures are only met by chance, and it met one over 0.1 eV below the usual search's lowest in 1 of those cases. In one its lowest site was 1.6 eV (20%) higher.", "In 15 random cases on flat metals, two more layers with a finer k-mesh and more vacuum changed barriers by a mean of 0.01 eV (2% of their mean size) and at most 0.03 eV, and adsorption energies by a mean of 0.04 eV (1% or less of their mean size) and at most 0.14 eV. In 1 case the larger cell gave no barrier. In one more the two cells' lowest sites were unlike structures, 2.8 eV apart.", "In 11 random cases on flat metals, a wider cell changed barriers by a mean of 0.01 eV (3% of their mean size) and at most 0.07 eV, and adsorption energies by a mean of 0.04 eV (1% of their mean size) and at most 0.11 eV. In one more the two cells' lowest sites were unlike structures, 1.1 eV apart."], "meanings": "An adsorption energy is from the clean slab and the free atom, and is negative where the atom binds. A barrier for hopping is the highest saddle on the lowest route that was found from the adatom's lowest site to a copy of it, less that site's energy. A structure counts as rearranged, and not as a site, if an atom of the slab has left its place, or if the adatom lies over 2 Å below where it would touch the slab from above (by covalent radii). In an exchange the adatom takes a surface atom's place, and that atom becomes the adatom. Its barrier also counts from the lowest site.", "doubts": ["Some of these results are doubtful; see the notes after them."], "energies_eV": {"barrier for hopping, in any other direction": {"r²SCAN+rVV10": 1.885, "PBEsol": 1.761, "RPBE": 1.504}, "barrier for exchange with a surface atom": {"r²SCAN+rVV10": 0.559, "PBEsol": 0.482, "RPBE": 0.532}, "adsorption energy": {"r²SCAN+rVV10": -7.757, "PBEsol": -8.063, "RPBE": -6.722}, "adsorption energy in the rearranged structure": {"r²SCAN+rVV10": -8.089}}, "not_found": ["r²SCAN+rVV10 has no barrier for hopping in the easiest direction, as it didn't converge on a saddle at the top of the path."], "agreement_between_methods": ["The adsorption energy spans 1.341 eV among these 3 methods, or 18% of their mean size.", "They agree on the sign of each energy that more than one of them gives."], "rates_per_second": {"about": "At 25, 100, 250 and 400 °C, for crossing one copy of that saddle from the site that its barrier counts from, by transition-state theory with no tunnelling or recrossing. Every method takes r²SCAN+rVV10's prefactors, which treat the adatom alone, on a held slab, as a quantum harmonic oscillator. The prefactors haven't been checked against measurements, and an error of 0.1 eV in a barrier changes a rate 49-fold at 25 °C and 5.6-fold at 400 °C.", "hopping, in any other direction": {"prefactor": "2.0e12, 2.0e12, 2.0e12, 2.0e12 (from vibrations of 2.7, 3.1 and 3.8 THz at the site, and 3.6 and 4.5 THz across the saddle)", "r²SCAN+rVV10": "2.7e-20, 6.9e-14, 1.4e-6, 1.5e-2", "PBEsol": "3.4e-18, 3.2e-12, 2.1e-5, 1.3e-1", "RPBE": "7.4e-14, 9.6e-9, 6.4e-3, 1.1e1", "fastest_over_slowest": "2.8e6, 1.4e5, 4.7e3, 7.1e2"}, "exchange with a surface atom": {"prefactor": "2.0e12, 2.0e12, 2.0e12, 2.0e12 (assumed to be that for hopping in any other direction, so these rates may be tenfold off or more)", "r²SCAN+rVV10": "7.0e2, 5.6e4, 8.1e6, 1.3e8", "PBEsol": "1.4e4, 6.1e5, 4.5e7, 4.9e8", "RPBE": "2.0e3, 1.3e5, 1.5e7, 2.1e8", "fastest_over_slowest": "20, 11, 5.5, 3.8"}}, "routes_in_r²SCAN+rVV10": {"barrier for hopping, in any other direction": "The route runs across the close-packed rows. On the corrected potential the route has 1 move, of 4.0 Å, and advances by (0.0, -4.0) Å.", "barrier for exchange with a surface atom": "On the corrected potential the Al atom that is pushed out ends 4.6 Å from where the adatom was, across the close-packed rows."}, "sites_and_saddles_in_r²SCAN+rVV10": {"lowest site": {"place": "a hollow of the trough", "nearest_neighbours_A": "1 Al at 2.38, 4 Al at 2.50", "height_over_the_clean_slab's_outermost_atom_A": 0.84, "most_displaced_atom_of_the_slab": "Al, by 0.25 Å", "adatom's_Bader_charge_e": -2.92, "adatom's_Hirshfeld_moment_muB": 0.0, "change_in_the_work_function_eV": 0.13, "atoms_around_the_adatom_A": "Pt 0.00 0.00 0.00; Al 0.00 0.00 -2.38; Al 1.50 1.86 -0.72; Al -1.50 1.87 -0.72; Al -1.50 -1.87 -0.72; Al 1.50 -1.87 -0.72; Al 2.88 0.00 -2.26; Al -2.89 0.00 -2.26"}, "saddle of the hop in another direction": {"energy_over_the_lowest_site_eV": 1.885, "nearest_neighbours_A": "2 Al at 2.30, 1 Al at 2.49, 1 Al at 2.55", "height_over_the_clean_slab's_outermost_atom_A": 1.3, "most_displaced_atom_of_the_slab": "Al, by 1.04 Å, with its neighbours 1 Pt at 2.55, 1 Al at 2.70, 1 Al at 2.71, 2 Al at 2.77 Å", "adatom's_Hirshfeld_moment_muB": 0.0, "change_in_the_work_function_eV": 0.14, "adatom's_rough_share_of_the_motion_along_the_path": 0.56, "atoms_around_the_adatom_A": "Pt 0.00 0.00 0.00; Al 2.04 -0.30 -1.01; Al -2.04 -0.30 -1.00; Al 0.00 1.39 -2.07; Al 0.00 -1.96 -1.62; Al 1.44 3.59 -1.28; Al -1.44 3.59 -1.28; Al -1.37 -0.39 -3.89; Al 1.37 -0.39 -3.90"}, "saddle of the exchange": {"energy_over_the_lowest_site_eV": 0.559, "nearest_neighbours_A": "1 Al at 2.38, 1 Al at 2.46, 1 Al at 2.48, 1 Al at 2.55, 1 Al at 2.59", "height_over_the_clean_slab's_outermost_atom_A": 0.32, "most_displaced_atom_of_the_slab": "Al, by 1.25 Å, with its neighbours 1 Pt at 2.46, 1 Al at 2.68, 1 Al at 2.77 Å", "adatom's_Bader_charge_e": -2.96, "adatom's_Hirshfeld_moment_muB": 0.0, "change_in_the_work_function_eV": 0.15, "adatom's_rough_share_of_the_motion_along_the_path": 0.4, "atoms_around_the_adatom_A": "Pt 0.00 0.00 0.00; Al -1.23 -0.76 -1.89; Al 0.50 2.39 0.33; Al 1.78 -0.62 -1.61; Al 0.31 -2.52 -0.22; Al -2.25 1.23 -0.31; Al 0.32 1.36 -3.05; Al 3.11 1.44 -0.27; Al -2.55 -2.64 -0.32; Al -1.11 3.36 -1.71; Al 0.34 -2.71 -3.08; Al 3.19 -2.66 -0.30"}, "end of the exchange": {"nearest_neighbours_A": "1 Al at 2.51, 1 Al at 2.57, 1 Al at 2.61, 2 Al at 2.62, 1 Al at 2.63, 1 Al at 2.72, 1 Al at 2.78", "height_over_the_clean_slab's_outermost_atom_A": -0.34, "most_displaced_atom_of_the_slab": "Al, by 2.49 Å, with its neighbours 1 Pt at 2.62, 1 Al at 2.66, 1 Al at 2.72, 1 Al at 2.75, 1 Al at 2.84 Å", "place": "in the place of the atom that it pushed out", "adatom's_Bader_charge_e": -3.5, "adatom's_Hirshfeld_moment_muB": 0.0, "change_in_the_work_function_eV": 0.16, "atoms_around_the_adatom_A": "Pt 0.00 0.00 0.00; Al 0.01 0.10 -2.51; Al 1.40 -1.94 -0.94; Al -1.41 2.03 -0.83; Al -1.03 -1.79 1.61; Al 1.37 2.06 -0.87; Al -1.41 -1.92 -1.11; Al 2.69 0.05 0.35; Al -2.75 -0.04 0.43; Al -2.85 0.10 -2.45; Al 2.84 0.09 -2.46; Al 0.06 -3.94 0.48; Al -0.01 4.12 0.37"}, "other site 1": {"energy_over_the_lowest_site_eV": 1.877, "nearest_neighbours_A": "2 Al at 2.30, 2 Al at 2.50", "height_over_the_clean_slab's_outermost_atom_A": 1.38, "most_displaced_atom_of_the_slab": "Al, by 0.87 Å", "adatom's_Hirshfeld_moment_muB": 0.0, "change_in_the_work_function_eV": 0.14, "atoms_around_the_adatom_A": "Pt 0.00 0.00 0.00; Al 2.06 0.00 -1.02; Al -2.06 -0.01 -1.02; Al 0.00 -1.66 -1.87; Al 0.00 1.65 -1.88; Al -1.36 -0.01 -3.95; Al 1.36 -0.01 -3.95"}}, "clean_surface": {"work_function_eV": {"r²SCAN+rVV10": 4.03, "PBEsol": 4.01, "RPBE": 3.91}}, "free_atom": {"moment_muB": {"r²SCAN+rVV10": 2.0, "PBEsol": 2.0, "RPBE": 2.0}, "has_fractional_occupations_in": ["PBEsol"]}, "notes_on_the_results": {"doubts": ["The search met a structure in which the atom has gone beneath the surface, or displaced or reacted with its atoms, and which is 0.33 eV lower in r²SCAN+rVV10. So any barriers are those of a metastable adatom. In r²SCAN+rVV10 that structure is the exchange's end."]}, "run_times": ["r²SCAN+rVV10 relaxation of a bulk metal in the DFT code (1 atoms): 7 s on 8 vCPUs (AMD EPYC).", "r²SCAN+rVV10 relaxation of a clean slab (84 atoms): 137 s on 16 vCPUs (AMD EPYC).", "search for sites and paths on the learned potential PET-MAD-S v1.6.0 (85 atoms): 205 s on 8 vCPUs (Intel Xeon).", "r²SCAN+rVV10 single points that steer the search in the DFT code, 4 runs (85 atoms): 13 to 16 s each on one H100.", "search for sites and paths on the learned potential PET-MAD-S v1.6.0, corrected to the DFT points so far, 4 runs (85 atoms): 200 to 388 s each on 8 vCPUs (Intel Xeon).", "r²SCAN+rVV10 points that settle a minimum, and its search for lower states, in the DFT code, 3 runs (85 atoms): 30 to 41 s each on one H100.", "r²SCAN+rVV10 points that settle a saddle, and its search for lower states, in the DFT code, 4 runs (85 atoms): 37 to 62 s each on one H100.", "r²SCAN+rVV10 single point of a clean slab, with the search for lower states, in the DFT code (84 atoms): 17 s on one H100.", "r²SCAN+rVV10 states of a free atom in the DFT code (1 atoms): 323 s on 8 vCPUs (AMD EPYC).", "r²SCAN+rVV10 single points for the adatom's vibrations in the DFT code, 2 runs (85 atoms): 21 to 23 s each on one H100.", "PBEsol relaxation of a bulk metal in the DFT code (1 atoms): 5 s on 8 vCPUs (AMD EPYC).", "PBEsol relaxation of a clean slab, 2 runs (84 atoms): 12 to 55 s each on 16 vCPUs (AMD EPYC).", "PBEsol single point of a clean slab, with the search for lower states, in the DFT code (84 atoms): 99 s on 16 vCPUs (AMD EPYC).", "PBEsol states of a free atom in the DFT code (1 atoms): 16 s on 8 vCPUs (AMD EPYC).", "PBEsol points that settle a minimum, and its search for lower states, in the DFT code (85 atoms): 26 s on one H100.", "PBEsol points that settle a saddle, and its search for lower states, in the DFT code, 2 runs (85 atoms): 25 to 28 s each on one H100.", "RPBE relaxation of a bulk metal in the DFT code (1 atoms): 6 s on 8 vCPUs (AMD EPYC).", "RPBE relaxation of a clean slab, 2 runs (84 atoms): 13 to 66 s each on 16 vCPUs (AMD EPYC).", "RPBE single point of a clean slab, with the search for lower states, in the DFT code (84 atoms): 122 s on 16 vCPUs (AMD EPYC).", "RPBE states of a free atom in the DFT code (1 atoms): 24 s on 8 vCPUs (AMD EPYC).", "RPBE points that settle a minimum, and its search for lower states, in the DFT code (85 atoms): 24 s on one H100.", "RPBE points that settle a saddle, and its search for lower states, in the DFT code, 2 runs (85 atoms): 31 to 32 s each on one H100."]}